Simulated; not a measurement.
{"formula": "In2Te3", "space_group": "Imm2", "property": "a calculation that gave no result", "of": "the cohesive energy", "method": {"name": "diffusion Monte Carlo on cohesion, starting from the crystal as relaxed in r²SCAN+rVV10", "program": "Quantum ESPRESSO 7.5", "in_general": "Fixed-node diffusion Monte Carlo on LDA's orbitals with ccECP pseudopotentials, extrapolated from two supercells and two time steps, without vibrations or spin–orbit coupling. In our tests this set-up missed twelve simple crystals' measurements without zero-point energy (Goldzak et al., 2022) by 0.05 eV per atom on average and 0.12 at most. r²SCAN's average was 0.06. This set-up missed some compounds of Ti or later groups' metals by up to 0.8. Quantum ESPRESSO gives the crystal's orbitals and size corrections, and QMCPACK its energy. The free atoms are QMCPACK's on PySCF's orbitals, or PySCF's alone for H, Li, Be, Na and Mg. Our own scripts extrapolate the energies.", "caveats": ["The real crystal is zinc blende with a third of its In sites empty, at random or in a large superstructure. This is a small ordered model of it, in Imm2."]}, "notes": ["Its times may leave out other runs that it had begun."], "structure": {"cell": {"a": 4.377, "b": 13.18, "c": 6.246}, "sites": [["In", "4d", 0, 0.16, 0], ["Te", "2a", 0, 0, 0.2784], ["Te", "4d", 0, 0.3502, 0.2086]], "relaxed_in": "r²SCAN+rVV10", "starting_structure": "a calculated one from the Materials Project"}, "notes_on_the_results": {"notes": ["The calculation failed on In₂Te₃ in Imm2. It has almost no gap in LDA, whose orbitals this tool takes, and the tool is set up only for a clear one."]}, "run_times": {"this_calculation": ["Quantum ESPRESSO, LDA ground states without and with the KZK finite-size correction (5 atoms, 96 k-points, 100 Ry cutoff): 20 s on 16 vCPUs (Intel Xeon)."]}}